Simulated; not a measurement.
{"formula": "UO(P2O7)", "space_group": "C2/m", "property": "spin–orbit splittings at the band edges", "method": {"name": "r²SCAN with spin–orbit coupling", "program": "dft", "known_error": "In our tests on 11 semiconductors with no atom heavier than tellurium, r²SCAN's split-off energies were typically 5% under the measured ones (in Carrier and Wei, arXiv:cond-mat/0403409), while its gaps are usually too narrow, and its spin splittings have had only one test against measurement (Sakano et al., arXiv:1205.3005)."}, "notes": ["The bands, and so the gap, were made self-consistent with spin–orbit coupling, with no atom moved.", "The crystal has an inversion, which with time reversal keeps every level twofold, so no band's spins are split.", "Coordinates of k are in the reciprocal axes of the conventional cell.", "The remaining notes are on the crystal's structure and ground state.", "Where empty 5f levels set the gap, that in r²SCAN+rVV10 can be far narrower than a hybrid functional's, and we haven't tested it against measurement.", "With spin–orbit coupling a gap in r²SCAN+rVV10 is usually too narrow, so it needn't be nearer the real one than the gap without."], "values": {"r²SCAN_gap_without_the_coupling_eV": 1.56, "r²SCAN_gap_with_the_coupling_eV": 1.44, "valence_top_at": "zone-boundary point k = (1, 0, −0.5)", "conduction_bottom_at": "near k = (0, 0.44, 0.03)", "valence_spin_splitting_meV": 0, "valence_spin_splitting_coefficient_α_eV_Å": 0, "conduction_spin_splitting_meV": 0, "conduction_spin_splitting_coefficient_α_eV_Å": 0}, "structure": {"cell": {"a": 15.007, "b": 5.751, "c": 7.148, "beta": 102.56}, "sites": [["U", "4i", 0.1059, 0, 0.2846], ["P", "4i", 0.3386, 0, 0.9662], ["P", "4i", 0.3533, 0, 0.3912], ["O", "4i", -0.0154, 0, 0.23], ["O", "4i", 0.247, 0, 0.3573], ["O", "4i", 0.2385, 0, 0.9147], ["O", "4i", 0.3811, 0, 0.1944], ["O", "8j", 0.1131, 0.2874, 0.0995], ["O", "8j", 0.1101, 0.2805, 0.504]], "relaxed_in": "r²SCAN+rVV10", "starting_structure": "a guess, made by putting other elements into another crystal's structure, and relaxing or resizing it with learned potentials"}, "ground_state": {"method": "r²SCAN+rVV10", "program": "dft", "energy_above_hull_meV_per_atom": 9, "magnetic_order": "none"}, "notes_on_the_results": {"notes": ["Without the coupling, neither edge is a threefold level that lies clear of the other bands, so no split-off energy is given."]}, "run_times": {"this_property": ["r²SCAN single point (22 atoms, 36 k-points): 29 s on 4 vCPUs (Intel Xeon).", "r²SCAN single point (22 atoms, 162 k-points): 12 s on 16 vCPUs (Intel Xeon).", "r²SCAN single point with band energies, 2 runs (22 atoms, 36 k-points): 13 s (bands at 21 k-points) and 18 s (bands at 78 k-points) on 16 vCPUs (Intel Xeon).", "r²SCAN+SOC single point with band energies (22 atoms, 36 k-points, with a search for the band edges over many further k-points): 11 s on 16 vCPUs (AMD EPYC).", "Together these used 16 vCPU-minutes."]}}